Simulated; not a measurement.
{"formula": "Ag2SnTeS2", "space_group": "Imm2", "property": "quasiparticle band gap", "method": {"name": "G₀W₀ from r²SCAN with the DFT code's correction for the incomplete basis, without phonons or spin–orbit coupling, but for the values that name the coupling", "program": "The DFT code, with the basis correction from", "known_error": "In our tests on 29 compounds of Ag, G₀W₀ from r²SCAN with the basis correction and the self-energy's diagonal alone missed 16 measured band gaps by 0.2 eV on average (by 7% in the median) and by 0.4 at worst, and was too wide in 4 and too narrow in 12. It lay from 0.27 eV below to 0.70 eV above the 13 measured optical gaps, which excitons can lower, and differed from them by 9% in the median. Spin–orbit coupling was included in those tests."}, "notes": ["For the gap with spin–orbit coupling, each band edge is moved as the coupling moves it in r²SCAN.", "Coordinates of k are in the reciprocal axes of the conventional cell."], "caution": "Some of these results are doubtful; see the notes after them.", "values": {"band_gap_eV": 1.06, "gap_type": "direct, or nearly so", "valence_top_at": "Γ", "conduction_bottom_at": "Γ", "least_direct_gap_eV": 1.06, "numerical_error_eV": 0.25, "quasiparticle_weight_at_valence_top": 0.73, "quasiparticle_weight_at_conduction_bottom": 0.77, "gap_between_the_same_states_in_r²SCAN_eV": 0.37, "gap_between_the_same_states_with_bare_exchange_eV": 6.3, "band_gap_with_spin_orbit_eV": 1.07, "valence_top_with_spin_orbit_at": "near k = (0.01, 0, 0)", "conduction_bottom_with_spin_orbit_at": "near k = (0.01, 0, 0)", "least_direct_gap_with_spin_orbit_eV": 1.07}, "structure": {"cell": {"a": 4.295, "b": 12.346, "c": 6.053}, "sites": [["Ag", "4d", 0, 0.3155, 0], ["Sn", "2a", 0, 0, 0.0825], ["Te", "2b", 0, 0.5, 0.284], ["S", "4d", 0, 0.1661, 0.286]], "relaxed_in": "r²SCAN+rVV10", "starting_structure": "a calculated one, made by putting other elements into a structure from the Materials Project or the Crystallography Open Database and relaxing it with the learned potential PET-OMat"}, "ground_state": {"method": "r²SCAN+rVV10", "program": "dft", "energy_above_hull_meV_per_atom": 67, "band_gap_eV": 0.34, "band_gap_with_spin_orbit_eV": 0.34, "magnetic_order": "none"}, "notes_on_the_results": {"notes": ["G₀W₀ starts from r²SCAN without rVV10, whose gap on this structure is 0.37 eV.", "Other k-points, in another valley or along a flat band, lie so near an edge in energy that whether the gap is direct is too close to tell. Taken at face value, the valence band is 0.05 eV lower at a point near k = (0, 0.5, 0) than at Γ.", "On 288 k-points, with the screening and the empty bands cut off at 100 eV, G₀W₀'s gap is an unconverged 0.70 eV between the final edge states. Extrapolating the mesh, from 72 and 288 points, changes that by +0.03 eV. The DFT code's own correction for the incomplete basis, taken from two further runs on 72 k-points, one without it and one with it and with the program's own choice of bands and screening cutoff, changes it by +0.32 eV. The numerical error is about ±0.25 eV, mostly from the basis. The basis's share of that error isn't measured for this crystal, but is taken as 40% of the correction, and at least 0.25 eV.", "The compact d levels of Ag converge very slowly with the basis in GW, so where they form a band edge, the gap rests on the DFT code's correction for that basis, and may be off by a few tenths of an eV.", "Spin–orbit coupling changes r²SCAN's gap by under 0.02 eV.", "With the coupling, r²SCAN's least direct gap is 0.37 eV. Its bands are taken not to be inverted, since the states on the gap's two sides don't exchange their weights on the elements.", "As is usual, this G₀W₀ takes only the self-energy's diagonal, and linearises the quasiparticle equation. The weights Z are from the runs without the basis correction.", "The DFT code gives the quasiparticle levels and their correction for the basis, and our own scripts extrapolate them in k-points and interpolate them onto a denser mesh of k-points."]}, "run_times": {"this_property": ["G₀W₀@r²SCAN quasiparticle energies with their ground state (6 atoms, 36 k-points, 404 bands, 100 eV screening cutoff): 39 s on 4 vCPUs (Intel Xeon).", "G₀W₀@r²SCAN quasiparticle energies with their ground state (6 atoms, 72 k-points, 404 bands, 100 eV screening cutoff): 19 s on 16 vCPUs (AMD EPYC).", "G₀W₀@r²SCAN quasiparticle energies with their ground state (6 atoms, 288 k-points, 404 bands, 100 eV screening cutoff): 47 s on 60 vCPUs (AMD EPYC).", "r²SCAN+rVV10 single point with band energies, 2 runs (6 atoms, 135 k-points): 8 s (bands at 38 k-points) and 13 s (bands at 16 k-points) on 4 vCPUs.", "G₀W₀@r²SCAN quasiparticle energies without the basis correction, with their ground state (6 atoms, 72 k-points, 404 bands, 100 eV screening cutoff): 2.6 min on 4 vCPUs (Intel Xeon).", "G₀W₀@r²SCAN quasiparticle energies with the basis correction, with their ground state (6 atoms, 72 k-points, 250 bands, 100 eV screening cutoff): 2.0 min on 4 vCPUs (Intel Xeon).", "r²SCAN single point, 2 runs (6 atoms): 9 s (72 k-points) and 19 s (243 k-points) on 4 vCPUs.", "r²SCAN single point with band energies, 4 runs (6 atoms, 135 k-points): from 8 s (bands at 8 k-points) to 14 s (bands at 5 k-points) on 4 vCPUs, summing to 43 s.", "r²SCAN+SOC single point with band energies (6 atoms, 120 k-points, with a search for the band edges over many further k-points): 13 s on 16 vCPUs (AMD EPYC).", "r²SCAN+SOC single point with band energies (6 atoms, 120 k-points, bands at 8 k-points): 21 s on 4 vCPUs (AMD EPYC).", "r²SCAN single point with band energies, 2 runs (6 atoms): 9 s (135 k-points, bands at 1 k-point) and 9 s (120 k-points, bands at 8 k-points) on 4 vCPUs (AMD EPYC).", "r²SCAN+rVV10 single point with band energies (6 atoms, 135 k-points, bands at 1 k-point): 8 s on 4 vCPUs (AMD EPYC).", "Together these used 86 vCPU-minutes."]}}